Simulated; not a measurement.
{"formula": "LaCo2P2", "space_group": "I4/mmm", "property": "magnetic ground state among collinear orders", "method": {"name": "r²SCAN", "program": "dft", "known_error": "On metals of V to Ni other than oxides and halides in our tests, it told rightly whether a magnet has a net moment or is an antiferromagnet in 82 of 96, made strong magnets' net moments 14% too large on average, and gave moments to 13 of 22 that have no magnetic order."}, "notes": ["The moments are spins alone, and a site's is that within a sphere whose radius is about 0.4 of its atom's shortest bond.", "r²SCAN can give a metal moments that are too large, or that the real one lacks, and can choose the wrong order."], "caution": "Some of these results are doubtful; see the notes after them.", "values": {"magnetic_order": "antiferromagnetic", "kind_of_order_is_decided_in_this_method": false, "net_moment_μB_per_formula_unit": 0.0, "site_moments_μB": {"Co": [0.7, -0.7]}, "list_of_orders": [{"order": "the ground state's order (spins opposed in none of the Co–Co pairs at 2.69 Å and all at 5.51 Å)", "energy_meV_per_magnetic_atom": -0.1}, {"order": "parallel spins", "energy_meV_per_magnetic_atom": 0}, {"order": "spins opposed in none of the Co–Co pairs at 2.69 Å and half at 5.51 Å", "energy_meV_per_magnetic_atom": 0.9}, {"order": "spins opposed in 1/4 of the Co–Co pairs at 2.69 Å and all at 5.51 Å", "energy_meV_per_magnetic_atom": 36}, {"order": "spins opposed in all of the Co–Co pairs at 2.69 Å and all at 5.51 Å (0.2 μB on Co)", "energy_meV_per_magnetic_atom": 108}]}, "measured": ["The measured magnetic order is ferromagnetic, at 5 K, by muon spin rotation, on a powder (Forslund et al., arXiv:2107.02560, 2021).", "The measured net moment is 0.92 μB per formula unit, at 2 K, from Arrott plots of the magnetisation, on a single crystal (Imai et al., Physical Review B, 2015).", "The measured ordered moment of its Co atoms is 0.44 μB, by neutron diffraction, on a polycrystal (quoted by Forslund et al., arXiv:2107.02560, 2021).", "A real order can be non-collinear, or repeat over a longer distance than any of the few arrangements that are calculated.", "A measured moment includes the orbital part, which a calculation without spin–orbit coupling leaves out.", "An ordered moment that is measured by neutrons includes the orbital part, and in an antiferromagnet is lowered by zero-point fluctuations of the spins, while a calculated one is the spin within a sphere.", "Measured: net moment 0.184 μB/atom (at 2 K, from Arrott plots of the magnetisation, on a single crystal).", "Measured: saturation moment per atom 0.16 μB.", "Measured: saturation moment per atom 0.156 μB (tetragonal, magnetic measurement)."], "structure": {"cell": {"a": 3.805, "c": 11.012}, "sites": [["La", "2a", 0, 0, 0], ["Co", "4d", 0, 0.5, 0.25], ["P", "4e", 0, 0, 0.3503]], "relaxed_in": "r²SCAN", "starting_structure": "a calculated one from the Materials Project"}, "ground_state": {"method": "r²SCAN", "program": "dft", "energy_above_hull_meV_per_atom": 0}, "notes_on_the_results": {"notes": ["By their coarse meshes of k-points, the list's energies can be several meV off.", "Learned potentials relaxed some other structures of this formula and put them higher, and DFT didn't calculate them, so one may still be lower.", "The magnetic order is undecided, since the lowest states are too close to rank with confidence. One of them has a net moment of 1.3 μB per formula unit, and the values are for another. Spins are parallel out to 5.38 Å, and opposed in all of the Co–Co pairs at 5.51 Å and in none at 6.02 Å. The spins form alternating (001) layers, 5.5 Å apart.", "This is the lowest state found from 12 collinear starts. The list's distances and energies, per Co, are from rougher runs with fewer k-points, on the structure relaxed from parallel spins. With the full k-points, and relaxed only where that promised a gain, this state lies 0.5 meV per Co below parallel spins. The list leaves out further states, from +38 up."]}}